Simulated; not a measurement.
{"formula": "PbZrO3", "space_group": "Amm2", "property": "infrared spectrum", "method": {"name": "r²SCAN, from the harmonic vibrations at Γ and the Born charges", "program": "dft", "known_error": "In our tests of r²SCAN on 200 measured infrared and Raman lines of 41 crystals, half of the frequencies were within 1.6% and nine in ten within 7%, soft ones worst, but no intensity was compared with a measurement."}, "notes": ["r²SCAN can greatly overstate the polar distortion of a salt of Pb or Bi, and the frequencies and the static permittivity may then be well off.", "The values leave out spin–orbit coupling.", "The remaining notes are on the crystal's structure and ground state.", "A real form can lie above another if it is made at high pressure or temperature. DFT can also misrank two forms, as r²SCAN puts rutile above anatase, and hcp Co above bcc.", "The gap in r²SCAN is typically 20 to 30% too narrow, by our tests.", "With spin–orbit coupling a gap in r²SCAN is usually too narrow, so it needn't be nearer the real one than the gap without."], "caution": "Some of these results are doubtful; see the notes after them.", "structure": {"cell": {"a": 4.134, "b": 5.894, "c": 6.024}, "sites": [["Pb", "2a", 0, 0, 0], ["Zr", "2b", 0.5, 0, 0.4408], ["O", "2a", 0, 0, 0.3889], ["O", "4e", 0.5, 0.2342, 0.1517]], "relaxed_in": "r²SCAN", "starting_structure": "a calculated one from the Materials Project"}, "values": {"infrared_active_lines": 11, "strongest_line_cm-1": null, "as_calculated_for_the_unstable_structure": {"strongest_line_cm-1": 219, "its_intensity_km_per_mol": 1018, "total_intensity_km_per_mol": 6849, "highest_polar_longitudinal_frequency_cm-1": 679, "lines": [{"frequency_cm-1": -79, "symmetry": "B1 (∥ a)", "relative_intensity": 68, "raman_active": true, "kinetic_energy": "O 53%, Pb 34%"}, {"frequency_cm-1": 76, "symmetry": "B2 (∥ b)", "relative_intensity": 40, "raman_active": true, "kinetic_energy": "O 42%, Pb 37%, Zr 21%"}, {"frequency_cm-1": 193, "symmetry": "B2 (∥ b)", "relative_intensity": 5, "raman_active": true, "kinetic_energy": "O 94%"}, {"frequency_cm-1": 205, "symmetry": "B1 (∥ a)", "relative_intensity": 85, "raman_active": true, "kinetic_energy": "Zr 57%, O 37%"}, {"frequency_cm-1": 219, "symmetry": "B2 (∥ b)", "relative_intensity": 100, "raman_active": true, "kinetic_energy": "O 54%, Zr 43%"}, {"frequency_cm-1": 260, "symmetry": "A1 (∥ c)", "relative_intensity": 95, "raman_active": true, "kinetic_energy": "O 77%, Zr 23%"}, {"frequency_cm-1": 310, "symmetry": "A1 (∥ c)", "relative_intensity": 48, "raman_active": true, "kinetic_energy": "O 97%"}, {"frequency_cm-1": 496, "symmetry": "B2 (∥ b)", "relative_intensity": 95, "raman_active": true, "kinetic_energy": "O 96%", "motion": "stretches Zr–O"}, {"frequency_cm-1": 537, "symmetry": "B1 (∥ a)", "relative_intensity": 79, "raman_active": true, "kinetic_energy": "O 96%", "motion": "stretches Zr–O"}, {"frequency_cm-1": 556, "symmetry": "A1 (∥ c)", "relative_intensity": 54, "raman_active": true, "kinetic_energy": "O 97%", "motion": "stretches Zr–O"}], "all_absorbing_lines_cm-1": [-79, 76, 145, 193, 205, 219, 260, 310, 496, 537, 556], "their_relative_intensities": [68, 40, 3, 5, 85, 100, 95, 48, 95, 79, 54]}}, "ground_state": {"method": "r²SCAN", "program": "dft", "energy_above_hull_meV_per_atom": 41, "magnetic_order": "none"}, "notes_on_the_results": {"notes": ["By symmetry, the optical modes are A2, seen in Raman spectra alone; and 4A1 + 3B1 + 4B2, seen in both Raman and infrared spectra.", "The second strongest line, at 260 cm⁻¹, is 95% as strong as the strongest, so a small error could make them change places. No line or strength counts as a value, since the structure is unstable.", "The Born charges, as means over directions and each element's atoms, are 3.41 for Pb, 5.67 for Zr and −3.03 for O.", "An imaginary frequency means that in r²SCAN the crystal would distort along that vibration. Moving the atoms along the vibration at 79i cm⁻¹ would lower the space group to Cm.", "The lines are at their harmonic, transverse frequencies, and a negative one is imaginary. Stability away from Γ wasn't calculated. Only some are described one by one, mostly the strongest. Intensities are areas, averaged over directions and for a mole of the formula as it's written. A relative one has the largest as 100. Brackets give the direction of the field that is absorbed. Only the main shares of the kinetic energy are given. A line with no motion named may still stretch bonds.", "The remaining notes are on the crystal's structure and ground state.", "Another structure of this formula, a measured one (COD 2003071) in space group Pbam, lies 7 meV per atom below the crystal."]}, "run_times": {"this_property": ["r²SCAN DFPT Γ-point phonons, permittivity and Born charges with their ground state (5 atoms, 128 k-points, 128-point k-mesh for the field's response in a reduced basis): 2.6 min on 4 vCPUs (Intel Xeon)."]}}